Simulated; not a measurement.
{"formula": "AgZnInSe3", "space_group": "Cm", "property": "point defect", "of": {"defect": "Se vacancy", "site": ["Se", "2a", 0.496, 0, 0.2661]}, "method": {"name": "HSE06 supercell at one k-point, with the atoms held where r²SCAN+rVV10 left them after a search in PBEsol, and corrected for its size", "program": "VASP 6.6.1, with our DFT code for the band gap and the permittivities, and pydefect 0.10.1 for the correction", "known_error": "Seven anion vacancies' levels were 0.5 eV from measured ones on average."}, "notes": ["Only the nearest neighbours are listed, so longer bonds may be left out.", "The remaining notes are on the crystal's structure and ground state.", "r²SCAN+rVV10 puts Cu's and Ag's filled d levels too high, so such a compound's gap is typically 0.6 to 1.1 eV too narrow, and can close."], "caution": "Some of these results are doubtful; see the notes after them.", "structure": {"cell": {"a": 13.861, "b": 4.132, "c": 5.985, "beta": 115.6}, "sites": [["Ag", "2a", 0, 0, 0], ["Zn", "2a", 0.3405, 0, 0.3465], ["In", "2a", 0.6696, 0, 0.6629], ["Se", "2a", 0.1792, 0, 0.9424], ["Se", "2a", 0.496, 0, 0.2661], ["Se", "2a", 0.8344, 0, 0.5642]], "relaxed_in": "r²SCAN+rVV10", "starting_structure": "a calculated one, made by putting other elements into a structure from the Materials Project or the Crystallography Open Database and relaxing it with the learned potential PET-OMat"}, "values": {"host_band_gap_eV": 0.95, "stable_charges": [2, 0], "further_charges_may_be_stable": true, "transition_levels": [{"charges": "+2/0", "above_valence_band_eV": 0.17, "below_conduction_band_eV": 0.78}]}, "ground_state": {"method": "r²SCAN+rVV10", "program": "our DFT code", "energy_above_hull_meV_per_atom": 18, "magnetic_order": "none"}, "notes_on_the_results": {"notes": ["Charges from +2 to 0 were calculated, in a supercell of 48 atoms whose images lie 10.2 Å apart. There, at one mean-value k-point, away from Γ, VASP relaxed nine defect structures with PBEsol, and then, with r²SCAN+rVV10, the best at each charge that the defect held. A relaxation stops, often at its first step in the second functional, once it is predicted to gain under 4 meV more in the first or 8 meV in the second, and that gain is counted. One that runs out of steps may have up to 50 meV left. The size correction (after Kumagai and Oba) uses a static permittivity of 9.7 to 10.5 by axis, from our DFT code's perturbation theory with r²SCAN. That functional gives this crystal a direct gap of only 0.42 eV, so the permittivity is a rough one, from a coarse k-mesh that avoids the points of high symmetry. Of three sites it is on the one that is lowest at a charge of +2, by 0.21 and 0.73 eV in PBEsol. Its other charges were started only there, and on another site its levels may differ.", "VASP then ran HSE06 on two of the defect's structures and on the perfect cell, with the atoms held. Those are the states that were stable in r²SCAN or might become so, and the hybrid hasn't tested any other charge. The valence-band top is the perfect cell's highest level, moved by r²SCAN's step from its k-point to the true top, and the gap of 1.0 eV is HSE06's by our DFT code.", "As the Fermi level rises through the gap, the defect's charge goes from +2 to 0. (+2/0) lies 0.17 eV above the valence-band top and 0.78 eV below the conduction-band bottom. It takes more than one electron at once, and there the charge +1 lies at most 0.17 eV higher (which is what a free hole adds to the charge of 0), so the size of any negative U isn't known. No negative state was found to be stable in the gap.", "Counting from the valence-band top, the study from r²SCAN+rVV10's energies, in the same gap, has no level in the gap.", "At a charge of +2, one In atom nearby moves 1.1 Å away from the site, and then has 3 Se at 2.51 to 2.57 Å and 1 Ag at 2.97 Å. At a charge of 0, its nearest Zn (at first 2.40 Å away) moves about 0.5 Å outwards, its nearest In (at first 2.55 Å away) moves about 0.7 Å inwards, and its 2 nearest Ag (at first 2.62 Å away) move about 0.8 Å inwards.", "No run was made at a negative charge, since the search stops where PBEsol shows no level of the defect's own for more electrons, so such a state isn't ruled out. That near the valence-band top, and at so high a charge, (+2/0) may not lie in the gap at all, given the error of the correction for the cell's size."]}, "run_times": {"this_property": ["Our DFT code, r²SCAN single point, 2 runs (6 atoms): 14 s (64 k-points) and 22 s (243 k-points) on 4 vCPUs (AMD EPYC).", "Our DFT code, r²SCAN single point with band energies (6 atoms, 144 k-points, bands at 283 k-points): 15 s on 16 vCPUs (AMD EPYC).", "Our DFT code, r²SCAN single point with band energies, 2 runs (6 atoms): 9 s (135 k-points, bands at 4 k-points) and 14 s (144 k-points, bands at 10 k-points) on 4 vCPUs (AMD EPYC).", "Our DFT code, HSE06 single point with band energies (6 atoms, 135 k-points, bands at 1 k-point): 85 s on 16 vCPUs (AMD EPYC).", "Our DFT code, HSE06 single point (6 atoms, 135 k-points): 72 s on 16 vCPUs (AMD EPYC).", "Our DFT code, r²SCAN DFPT permittivity and Born charges with their ground state (6 atoms, 48 k-points): 2.8 min on 4 vCPUs (AMD EPYC).", "Our DFT code, r²SCAN DFPT Γ-point phonons with their ground state (6 atoms, 48 k-points): 4.2 min on 16 vCPUs (AMD EPYC).", "pydefect, finite-size charge corrections, 10 runs: 2 to 4 s each on 4 vCPUs, summing to 25 s.", "Its runs, timed or not, include those on the perfect crystal, and the semilocal search for the defect's structures."]}}